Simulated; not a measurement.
{"formula": "LaCrGa5", "space_group": "P4/mmm", "property": "magnetocrystalline anisotropy and orbital moments", "method": {"name": "r²SCAN with spin–orbit coupling, in the projected form, by second variation, summed by tetrahedra", "program": "dft", "known_error": "On 20 ferromagnetic metals in our tests, given their measured structures and orders, it had the measured easy direction for 16 and the anisotropy constant within a factor of two for 10, but another order can reverse its sign. r²SCAN has no unique form for spins that can tilt. On 60 random magnets with small cells, in the DFT code but with smearing, older PAW data and coarser k-meshes, the spin–orbit part in its multicollinear form, which we trust less, differed from the projected form's by a median of 21%, and had the other sign for 6. In the projected form, second variation came within 10% of self-consistent runs for 56 of the 58 of those that had both."}, "notes": ["These values belong to the calculated collinear order, which may well not be the real one, and another order would have others.", "The anisotropy is for 0 K, and includes the dipolar energy. We haven't tested the orbital moments against measurements.", "An element's sites are numbered as they come in the structure.", "The remaining notes are on the crystal's structure and ground state.", "r²SCAN puts the magnetic metals Cr, Fe and Co too low in energy beside many of their compounds, so one that has been made can seem unstable, most of all where that element is among its competing phases.", "r²SCAN can give a metal moments that are too large, or that the real one lacks, and can choose the wrong order."], "caution": "The crystal's structure or ground state is in some doubt; see the notes after the results.", "structure": {"cell": {"a": 4.455, "c": 7.091}, "sites": [["La", "1a", 0, 0, 0], ["Cr", "1b", 0, 0, 0.5], ["Ga", "1c", 0.5, 0.5, 0], ["Ga", "4i", 0, 0.5, 0.3114]], "relaxed_in": "r²SCAN", "starting_structure": "a guess, made by putting other elements into a known structure and scaling its cell"}, "values": {"anisotropy_constant_MJ_per_m3": 0.4, "anisotropy_energy_meV_per_magnetic_atom": 0.35, "easy_axis": "c", "direction_is_clear_of_the_k_point_error": true, "orbital_moments_μB": {"spins along c": {"Cr": -0.027}, "spins along a": {"Cr": -0.017}}}, "ground_state": {"method": "r²SCAN", "program": "dft", "energy_above_hull_meV_per_atom": 132, "magnetic_order": "antiferromagnetic", "kind_of_order_is_decided_in_this_method": false}, "notes_on_the_results": {"notes": ["In the calculated order, spins are parallel out to 6.30 Å, and opposed in all of the Cr–Cr pairs at 7.09 Å and in all at 8.37 Å. The real crystal's pattern can be another.", "Spin–orbit coupling is added to the collinear state by second variation. In r²SCAN the spin moments within atomic spheres are Cr ±3.00, Ga2 ±0.03 μB.", "The easy axis is c. Spins at right angles to it, along a, cost 0.349 meV per magnetic atom more, so K = 0.398 MJ/m³, to within about 0.008 from the k-points and how they are summed.", "In meV per magnetic atom, the energy along a less that along c is made of +0.391 from spin–orbit coupling in second variation with smearing, +0.001 from removing the smearing and −0.043 from the dipolar fields between the atoms (without a sample's shape). Half the change in each element's spin–orbit energy is La +0.099, Cr +0.132, Ga +0.161. That splits what two elements cause together equally between them, and would add up to the first part if second order were exact.", "Orbital moments are means over a site's atoms, projected on orthogonalised (Löwdin) atomic orbitals, in second variation, and positive where parallel to the atom's spin.", "The dipolar part is summed over the spin density of the run without spin–orbit coupling. It leaves out each atom's field on itself, taking an atom to be all the points that lie nearest to it. With touching spheres as the atoms, it would be −0.044 meV per magnetic atom, in place of −0.043.", "In its projected form, r²SCAN sees the spin density only along the direction that is being tested, so a tilt of the spins away from that direction has no exchange field.", "The finest k-mesh has 1,152 points. The directions' energies are summed on it by tetrahedra, which have no smearing but converge more slowly with the k-mesh. The density, the spin and orbital moments and the elements' shares have a Gaussian smearing of 0.1 eV. The PAW data and the cutoff, of 528 eV, are the defaults of the DFT code.", "The remaining notes are on the crystal's structure and ground state.", "The magnetic order is undecided, since the lowest states are too close to rank with confidence."]}, "run_times": {"this_property": ["r²SCAN single point (14 atoms, 144 k-points, spin-polarised): 35 s on 8 vCPUs (Intel Xeon).", "NumPy and SciPy, dipolar sum over the spin density: 9 s on 8 vCPUs (Intel Xeon).", "r²SCAN single point with force-theorem magnetic anisotropy, continued from the converged state (14 atoms, 144 k-points, 1,152-point k-mesh for the non-self-consistent bands, spin-polarised): 6.2 min on 8 vCPUs (Intel Xeon).", "Together these used 56 vCPU-minutes."]}}